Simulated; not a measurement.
{"formula": "Mg2HgZnSe4", "space_group": "I-42m", "property": "point defect", "of": {"defect": "Mg on Zn's site"}, "method": {"name": "r²SCAN+rVV10 supercell at one k-point, searched from several starting structures in PBEsol, corrected for its size, and set against HSE06's band edges", "program": "VASP 6.6.1, with our DFT code for the band edges and the permittivity, and pydefect 0.10.1 for the correction", "known_error": "This sort of defect wasn't checked systematically, but donors' levels deeper than 0.1 eV were 0.4 eV from measured ones on average, and anion vacancies' 0.6 eV; formation energies were 0.5 eV off for Schottky and Frenkel pairs, nearly all in halides, and a like calculation of neutral oxygen vacancies was 0.8 eV off."}, "notes": ["Charges from +2 to −2 were calculated, in a supercell of 48 atoms whose images lie 11.1 Å apart. There, at one mean-value k-point, away from Γ, VASP relaxed 15 defect structures with PBEsol, and then, with r²SCAN+rVV10, the best at each charge that the defect held. A relaxation stops, often at its first step in the second functional, once it is predicted to gain under 4 meV more in the first or 8 meV in the second, and that gain is counted. One that runs out of steps may have up to 50 meV left. The size correction (after Kumagai and Oba) uses a static permittivity of 9.8 to 10.1 by axis.", "An electron that might trap itself beside it wasn't sought. Only the nearest neighbours are listed, so longer bonds may be left out.", "The remaining notes are on the crystal's structure and ground state.", "The gap in r²SCAN+rVV10 is typically 20 to 30% too narrow, by our tests.", "With spin–orbit coupling a gap in r²SCAN+rVV10 is usually too narrow, so it needn't be nearer the real one than the gap without."], "values": {"host_band_gap_eV": 2.13, "stable_charges": [0], "transition_levels": [], "formation_energy_with_fermi_level_at_valence_band_top_eV": {"+2": 0.33, "0": 0.01}, "formation_energy_with_fermi_level_in_mid_gap_eV": 0.01, "growth_for_these_energies": {"favours_the_defect": "most", "chemical_potentials_from_elements_at_0_K_eV": {"Mg": -2.44, "Zn": -1.15}, "in_equilibrium_with": ["the phases into which the crystal would decompose, in its place", "solid MgSe from the Materials Project", "solid ZnSe from the Materials Project"]}}, "structure": {"cell": {"a": 5.936, "c": 11.681}, "sites": [["Mg", "4d", 0, 0.5, 0.25], ["Hg", "2a", 0, 0, 0], ["Zn", "2b", 0, 0, 0.5], ["Se", "8i", 0.2338, 0.2338, 0.3747]], "relaxed_in": "r²SCAN+rVV10", "starting_structure": "a calculated one from the Alexandria database"}, "ground_state": {"method": "r²SCAN+rVV10", "program": "our DFT code", "energy_above_hull_meV_per_atom": 29, "magnetic_order": "none"}, "notes_on_the_results": {"notes": ["Aligned by the mean electrostatic potential, HSE06's valence-band top lies 0.31 eV below r²SCAN+rVV10's, and its conduction-band bottom 0.21 eV above r²SCAN+rVV10's, whose gap is 1.61 eV with the supercell's settings. These values leave out spin–orbit coupling, which narrows the ground state's gap by 0.11 eV. Unless it is said below, a deep level stays put while those edges move, so its depth changes by that edge's shift.", "The defect is neutral at every Fermi level, with no level in the gap. No positive state was found to be stable in the gap (though the crossing (+2/0) lies only 0.16 eV inside the valence band).", "At a charge of 0, it has 4 Se at 2.55 Å, where Zn had 4 Se at 2.45 Å.", "At a charge of +2 it or the atoms near it can rearrange, but the best such structure that was found misses being stable by 0.32 eV where it comes nearest: it has 4 Se at 2.45 to 2.60 Å, where Zn had 4 Se at 2.45 Å, and lies 0.5 Å off the site, and 2 Se atoms have moved 0.8 Å off their sites, and two Se have formed a bond of 2.44 Å.", "These energies put the crystal 29 meV per atom above its competing phases of other formulas, which is within the functional's error, so it is taken as level with them, which narrows the chemical potentials' range or fixes them."]}, "run_times": {"this_property": ["Our DFT code, r²SCAN single point, 2 runs (8 atoms): 8 s (75 k-points) and 9 s (200 k-points) on 4 vCPUs (Intel Xeon 6975P-C).", "Our DFT code, r²SCAN single point with band energies, 3 runs (8 atoms): from 9 s (75 k-points, bands at 3 k-points) to 15 s (75 k-points, bands at 49 k-points) on 4 vCPUs, summing to 33 s.", "Our DFT code, HSE06 single point (8 atoms, 75 k-points): 30 s on 16 vCPUs (AMD EPYC).", "Our DFT code, r²SCAN DFPT Γ-point phonons, permittivity and Born charges with their ground state (8 atoms, 75 k-points, 7×7×7 k-mesh for the density and further k-points of its own for the field's response): 88 s on 4 vCPUs (AMD EPYC 9R45).", "pydefect, finite-size charge corrections, 15 runs: 2 to 4 s each on 4 vCPUs (AMD EPYC), summing to 37 s.", "Its runs, timed or not, include those on the perfect crystal, and any on an element, but not those behind its hull of competing phases."]}}